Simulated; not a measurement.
{"formula": "CaMgInSn", "space_group": "Pmmm", "property": "optical response and colour of a metal", "method": {"name": "r²SCAN", "program": "dft", "known_error": "In our tests on 21 metals, its reflectance near 633 nm missed the measured one by 4 percentage points in the median, but by 19 to 28 in copper, TiN and AuAl₂, and in an earlier test by 38 in VN."}, "notes": ["The spectrum is that of independent particles, without local fields or spin–orbit coupling. The free electrons' damping isn't calculated, but taken as 0.1 eV. The transitions between bands are smeared by 0.1 eV, and their lifetimes, which would smooth peaks and dips, are left out.", "A reflectance is a flat surface's at normal incidence, and the colour is that of its mirror reflection in daylight. They and ε are means over polarisations. The film is free-standing and has that mean ε, and the sunlight is AM1.5G. The sphere is far smaller than the wavelength, and a value for a range is a mean over photon energy.", "The lowest plasmon is taken as the first energy at which ε₁ rises through zero with an ε₂ under 2, or under 5 if that zero is sharp. The strongest peak of energy loss can lie far higher. Over 8 eV ε₁ often grazes zero, so the plasmon can be many eV wide, and another zero could have counted. Its energy hasn't been tested against measurement."], "values": {"unscreened_plasma_energy_of_free_electrons_eV": 6.26, "least_unscreened_plasma_energy_over_polarisations_eV": 5.67, "polarisation_of_plasmon_and_onset": "along c", "lowest_plasmon_eV": 11.9, "interband_onset_eV": null, "reflectance_percent": {"450 nm": 66, "550 nm": 70, "633 nm": 73, "650 nm": 74}, "permittivity_at_633_nm": {"ε1": -17, "ε2": 17}, "interband_ε2": {"0.5 eV": 36, "0.75 eV": 43, "1 eV": 54, "1.25 eV": 40, "1.5 eV": 26, "2 eV": 16, "3 eV": 8.8, "5 eV": 5.6}, "plasmonic_quality_−ε1/ε2_at_633_nm": 1.0, "colour_CIELAB": {"L*": 87, "a*": 1, "b*": 3, "C*": 3}, "sunlight_absorbed_by_an_opaque_piece_percent": 27, "daylight_through_a_10_nm_film_percent": 26, "width_of_hyperbolic_range_eV": 0.0, "absorption_of_a_small_sphere_in_water_um2_per_um3": {"400 to 700 nm": 15, "700 to 1350 nm": 3.3}, "mean_interband_ε2_from_800_to_2500_nm": 41}, "structure": {"cell": {"a": 4.497, "b": 4.673, "c": 4.766}, "sites": [["Ca", "1a", 0, 0, 0], ["Mg", "1g", 0, 0.5, 0.5], ["In", "1d", 0.5, 0, 0.5], ["Sn", "1f", 0.5, 0.5, 0]], "relaxed_in": "r²SCAN", "starting_structure": "a calculated one from the Alexandria database"}, "ground_state": {"method": "r²SCAN", "program": "dft", "energy_above_hull_meV_per_atom": 103, "magnetic_order": "none"}, "notes_on_the_results": {"notes": ["The free electrons' plasma energy is 6.26 eV (5.7 along a, 6.5 along b and 6.6 along c). The plasmon is given for light polarised along c, where the crystal conducts best. With the transitions between bands, the lowest plasmon lies at 11.90 eV, where that polarisation's ε₁ rises through zero and ε₂, with the free electrons' part, is 0.20.", "Up to 8 eV, the mean ε₂ of the transitions between bands has a local peak of 56 at 1.0 eV. For light polarised along c, the ε₂ of the transitions between bands is already over 1 at 0.3 eV, the lowest energy that is looked at, so no onset is given. A clear window, in which it stays under 1 just above the plasmon, is looked for only where the plasmon lies under 5 eV.", "At 633 nm, by axis, ε is −8.9 + 17i along a, −21 + 19i along b and −21 + 14i along c. Depending on the polarisation, it reflects 63% along a, 76% along b and 80% along c, a contrast of 17 points.", "The absorption of a small sphere of it in water has no strong, clear peak between 0.5 and 5 eV, but rises to 97 μm² per μm³ by 5 eV. The sphere's plasmon needs ε₁ near −3.5 and a small ε₂."]}, "run_times": {"this_property": ["r²SCAN single point with independent-particle optics (4 atoms, 588 k-points, 294-point k-mesh for the optics, 59 bands, k·p interpolation between the k-points): 41 s on 4 vCPUs (AMD EPYC)."]}}